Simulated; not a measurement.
{"film": "NiAl", "face": "NiAl(100)", "precursor": "Ni(acac)2", "co_reactants": ["Al(CH3)2Cl", "H2"], "abbreviations": {"Hacac": "acetylacetone (enol), C5H8O2", "acac": "acetylacetonate, C5H7O2"}, "about": "A calculated cycle of thermal atomic layer deposition (ALD), in growth on one face of the film itself, so it says nothing of nucleation on another material. Its values are calculated, and use a measurement only where they say so. The precursor and the process may never have been tried, and volatility wasn't calculated. * marks an adsorbed species, (g) a gas and (s) a solid. Formulas show which atoms are joined, and no multiple bonds.", "caveat": "In rev-vdW-DF2's tests of this slab with Cl, CO and an adatom, a finer k-mesh than the energies' moved an energy of adsorption by up to 0.02 eV (1.4%), a wider cell (where the site was the same) by 0.007 eV (0.4%), and more held layers by 0.03 eV (1.9%), where the percentages are of those energies' mean size.", "series": ["Thermal ALD on NiAl(100) with Al(CH3)2Cl and then H2, in which the metal's precursor changes", "Thermal ALD on NiAl(100) from Ni(acac)2, in which the co-reactant changes", "Thermal ALD from Ni(acac)2 and Al(CH3)2Cl and then H2, in which the film or its face changes"], "conditions": "Ni(acac)2 at 10 Pa for 2 s, then Al(CH3)2Cl at 100 Pa for 10 s, then H2 at 100 Pa for 10 s, each followed by 5 s in vacuum. Single Al(CH3)2Cl units are in equilibrium with larger molecules, which are taken to land as such units with no barrier.", "method": {"slab": "The slab was cut from the crystal at rev-vdW-DF2's lattice (a = 2.881 Å), and is 8.6 Å thick, with its lowest 57% of atoms held and Al outermost. In rev-vdW-DF2 its surface energy is 26% above that of the lowest face that was tried, (110), at chemical potentials midway between those of the film's equilibria with its two neighbouring solids.", "dft": "Plane-wave PAW DFT in our DFT code. Each adsorbed fragment and each step was calculated alone on a slab about 11 to 14 Å wide. Learned potentials proposed poses and paths, and rev-vdW-DF2 gave the structures and the adsorbates' harmonic vibrations. r²SCAN+rVV10, optB88-vdW and RPBE are single points on those. optB88-vdW is close kin to rev-vdW-DF2, so their agreement shows little. RPBE has no dispersion, and can leave a molecule unbound on those structures, which acts as a false barrier to its landing, so its kinetics means little for bulky precursors.", "network": "The steps were listed by rule: the loss of each ligand, the scissions of small fragments, chosen transfers of H and of ligands, and the ways to volatile products. A step outside that list may be faster. A metal complex or silane that any of our cycles doses is taken only in the pose in which it lands, even where a step makes it on the face. Some have a form that is lower by 0.2 to about 2 eV, so such a step can be far too slow. A larger ligand breaks down only by the one or two routes that a rough search with the learned potential PET-MAD found easiest, and takes H in one order. That choice matters: for one Ru precursor, adding other cycles' carbon fragments cut the growth 7 to 600 times, and the precursor's own deposition thousands of times. The co-reactant by itself runs on all this cycle's steps, which depend on the precursor's ligands, so its own deposit, and whether growth counts as self-limited, can differ greatly between cycles on one face.", "rates": "Harmonic transition-state theory, on the adsorbates' own modes less a saddle's lowest, with those under 50 cm⁻¹ raised to that, and ideal gases with their full entropy. There's no tunnelling, and equivalent paths count once. Diffusion and a molecule's landing in its adsorbed state are assumed to have no barrier. An atom joins or leaves a solid, with no barrier, as a bare adatom. On a flat face a lone one usually lies well above the solid, so the last ligand may leave more easily at a real step or island. A metal atom can also do so with one of the face's O, as at a kink, and in a further run with one halogen. Either can give etching, which may or may not be real. Where DFT's layers of a compound film's own elements, or of Al or Zn, gather into islands, atoms also pass straight between those and the solids, which can speed etching as well as growth, though a step's values are a lone adatom's. Other atoms first have to leave theirs.", "simulation": "Our own mean-field rate equations, with 15 sites a nm² and nothing fitted to measurements, ran from the clean face for up to 100 cycles. Residues can go on building up for thousands, so even a growth that isn't marked as still changing may later fall, or stop. By-products never return, one with a metal, Si or B but no C or H leaves no faster than its vapour pressure in that functional allows (where it isn't also a reactant, and the calculated solids and 100 Pa of O2 can make it up; RPBE's is often many powers of ten above the others', and can give false etching), and the face keeps its structure. In a cycle, residues stay on top and block the face, and a solid that their chemical potentials favour is only noted. The precursor was also run by itself, on the steps that all its cycles on this face share, and once more with its metal's carbides, nitrides, oxides and phosphides free to grow and one atomic layer of the film within reach. Any carbon of its own can also become graphite, with no barrier, in a third such run, and in no other. In those three its own O, and its N except on a nitride, are crowded as its other fragments are. No other solid has a surface of its own, so the model can miss the growth of an oxide that ends a real window. The cycles ended sooner only where they repeated exactly, or were very slow to integrate. Any others are marked as still changing if their deposit varied by over 5% plus 0.005 atoms a nm² in the last 30, unless they swing. A swing's mean can depend on the time steps. The metal and each calculated compound of the film's two elements can grow, with no barrier to nucleation or to mixing, though a bare metal atom reaches a compound only through its pure solid, and one atomic layer of the earlier film can react in each cycle, or in the whole of a reactant's run by itself. Many windows rest on that depth. Bare foreign adatoms that are under 1e-20 a site name no solid, unless the face also holds islands of them, or bare carbon chains.", "crowding": "A fragment's binding weakens as in DFT's layers of it, or of one with the same two or more atoms other than H, and steeply beyond the densest, which a small cell can make too sharp for a large ligand. Any other, and NH3, is raised by the layer's spreading pressure times its van der Waals footprint, and if it's volatile by at most its binding. Any attraction in DFT's layers is left out, unless single atoms gather into islands. A gas with a calculated vapour pressure counts as volatile above 1e-4 Pa, a sharp switch that can itself start or stop the growth. Only this cycle's own layers lend their curves, so another cycle on this face may crowd the same fragment differently. A molecule that may lie on top of the layer takes almost no room, so one that evaporates slowly can pile up past a layer. A metal complex's saddle is raised as its reactants are, and any other by the mean of its two sides. There are no hydrogen bonds between unlike species, so NH3 and H2O are hindered too much. In 5678 of our rev-vdW-DF2 calculations of a fragment or a saddle in a layer of another, made after this rule was chosen, the mean rise was 0.52 eV, and 0.80 eV by this rule, whose mean error was 0.50 eV (77% of the rises' mean size). 40% of those layers were of O, CO, Cl or F, and 75% on pure metals. A full layer can jam, since a step's products need their whole size in it, which can give a false lack of growth. Growth can be very sensitive to those sizes: making one residue 7% smaller cut one cycle's a hundredfold, and giving fragments that differ only in H their own sizes, in place of one, moved some onsets by over 200 K, in several functionals alike. The model also assumes that H crowds only H, that bare metal atoms crowd only each other, that a co-reactant's own O, N, halogen, Si, B, Al or Zn species crowd only each other (but for O beside a halide or oxide precursor), and that all the rest crowd each other. In DFT's layers those groups do crowd each other. The assumption stands in for a real layer's defects and for reactions on top of it, so the groups' amounts can add up to more than a real face holds. One further run has a single group. Where a layer was calculated in two cells, and its lone fragment binds more strongly in the wider one than in the narrower, that gain is left out, as is any smaller repulsion."}, "checks_against_measurements": ["This model missed our pass mark against published processes (70% of each outcome right, and temperatures within 50 K, better than guessing their median and 75% in order). So did an earlier version, whose cases guided its changes. It ran at its own doses, on flat faces, and is fitted to no case, but wasn't built blind to any. Growth counted, self-limited or not, at any temperature that the paper tried, unless one foreign solid stayed favoured. The figures are rev-vdW-DF2's. Its new cases are too few for a pass. Of 6 processes that grew the metal, it grew it in 3, but all of those are just old cases with one more dose. In 6 that grew an oxide or a nitride, it grew no metal, but nothing else either. For 7 precursors, its temperatures of decomposition were a mean 219 K from the published ones (42% of the absolute temperature; +162 K with its sign), or 120 K (23%; +40 K) if their carbon can become graphite, against 85 K for guessing their median. Many of the published ones are only upper bounds, and one is disputed. On the old cases, which are no test of the changes, it grew the metal in 19 of the 24 that did (RPBE in 4, and rev-vdW-DF2 in 2 if every adsorbate crowds every other), and wrongly in 3 of the 11 that didn't. It was off by 78 K (16%; +58 K) in 18 lowest reported temperatures of growth, against 47 K for guessing, and by 267 K (50%; +255 K) in 8 of decomposition, or 126 K (24%; +37 K) with graphite, against 86 K. Temperatures outside 50 to 650 °C count as those ends, and without graphite 9 of the 15 precursors didn't decompose below 650 °C. Most of the processes that grew the metal burn the ligands of Ru, Rh or Ir, and none confirms the model's growth from a chloride, or of a silicide or an aluminide.", "The model also missed our pass mark on published processes for Co, Cu, Ni, Pt, W and four nitrides, with no silicide or aluminide among them. They were listed beforehand, but the model was then changed after runs on closely related cycles, and a few weren't calculated. In rev-vdW-DF2 it grew the metal in 13 of 15 that did (7 if every adsorbate crowds every other, and 4 in RPBE), though two of those were only a Cu precursor's own decomposition. The count stayed at 13 until more of nitrogen's steps were added, which made it 14, but that came after these results had been seen, so the gain is no test. It grew the metal in just 2 of 12 more that had been set aside as poorer tests. It grew a conducting nitride in 2 of 10 that did, and only from 450 °C. Of 28 that gave an oxide, another nitride or nothing, it wrongly grew the conductor in 11 (4 with that crowding), and nothing in 14. With O₂ or O₃ as the only co-reactant, all 12 processes of Co, Cu, Ni and W really gave oxides, but it gave the metal in 7. It was off by a mean 122 K (23% of the absolute temperature; +89 K with its sign) in 11 lowest reported temperatures of growth, most of all on the nitrides, against 79 K for guessing their median. In 11 temperatures of decomposition, many only bounds and none on Cu or Ni, it was off by 264 K (51%; +264 K), or 135 K (26%; +84 K) with graphite, against 66 K. Those figures count as 650 °C the 2 that didn't grow below that, and the 7 that didn't decompose (1 with graphite).", "Against the tabulated enthalpies of 26 whole reactions of 12 precursors (halides, carbonyls and RuO₄), for each molecule of precursor, the mean absolute error was 1.57 eV (47% of the mean size) in rev-vdW-DF2, 1.59 (47%) in r²SCAN+rVV10, 1.94 (57%) in optB88-vdW and 1.76 (52%) in RPBE. Every one was too far uphill in every method, so the methods' spread doesn't show this error. VASP repeated three of them in all but RPBE, and was a further 0.05 to 0.36 eV uphill (2% to 13% of the error). In rev-vdW-DF2, 93 differences between them of over 0.3 eV (5.1 on average) were 15% off, and 95% had the right sign. So rev-vdW-DF2 missed our pass mark (0.5 eV and 15%). For 3 that burn two precursors' ligands, the mean absolute error was 5.53 eV (8.9% of the mean size) in rev-vdW-DF2, 4.46 (7.1%) in r²SCAN+rVV10, 5.67 (9.1%) in optB88-vdW and 4.88 (7.8%) in RPBE. So rev-vdW-DF2 missed our pass mark (the same).", "Against 15 barriers of small molecules on Ru, Rh, Ir and NiAl, derived from measurements (three are those of functionals that match molecular beams, one of them RPBE), the mean absolute error was 0.41 eV (46% of the mean size) in rev-vdW-DF2, 0.50 (55%) in r²SCAN+rVV10, 0.35 (39%) in optB88-vdW and 0.16 (18%) in RPBE. On average rev-vdW-DF2 put the 7 from the gas 0.56 eV (77%) too low, the 5 splittings on the surface 0.29 eV (31%) too low and the 3 recombinations 0.28 eV (22%) too high. In rev-vdW-DF2, 29 differences between them of over 0.2 eV (0.87 on average) were 58% off, and 86% had the right sign. So rev-vdW-DF2 missed our pass mark (0.2 eV and 25%, with differences under 50% off and 85% right in sign). RPBE met it. Trends between faces are barely tested. No measured case had a halogen, a precursor or a large ligand, or was on Mo or a silicide.", "Against 9 binding energies of H, O and small molecules on Ru, Rh and Ir, derived from measurements, the mean absolute error was 0.33 eV (29% of the mean size) in rev-vdW-DF2, 0.49 (43%) in r²SCAN+rVV10, 0.33 (29%) in optB88-vdW and 0.29 (25%) in RPBE. In rev-vdW-DF2, all of them were too strong. RPBE's error is mostly that of NH₃ and two alkanes, which it binds too weakly or not at all. In rev-vdW-DF2, 7 differences between them of over 0.2 eV (0.61 on average) were 25% off, and 100% had the right sign. So rev-vdW-DF2 missed our pass mark (0.2 eV and 25%, with differences under 50% off and 85% right in sign). Trends between faces are barely tested. No measured case had a halogen, a precursor or a large ligand, or was on Mo or a compound."], "this_network": {"fragments": 97, "steps": {"with a saddle": 128, "with no saddle on their lowest proposed path": 5, "with an estimated top": 6, "dropped, since a fragment of theirs falls apart by itself": 2, "left out for want of a value": 1}, "layers": 16, "left_out": ["AlCl* + H* → Al* + HCl*"]}, "how_steps_are_given": "Each functional's list is the reaction energy and the barrier (electronic, in eV), and log10 of the rate constant per second at 200, 300 and 400 °C. All are for the bare face, and count from reactants that lie apart, so crowding changes them. A rate is the constant times each reactant's coverage, and a landing's is for one site at its dose's pressure. The bonds and the prefactor are rev-vdW-DF2's, and the prefactor goes with the electronic barrier at 300 °C. The lists of fastest steps rank only scissions, chosen transfers and desorption, and not additions or most other reverse steps, which may be faster.", "cycle": {"simulation": "rev-vdW-DF2's at 350 °C", "outcome": "growth, off the film's composition, with solid C favoured; the co-reactant by itself, from the clean face, goes on depositing its own metal", "its last cycle's balance for each Ni atom, to two figures, without traces but with side reactions, which an endless supply of gas can make huge": "Ni(acac)2(g) + 0.058 [Al(CH3)2Cl]2(g) + 22000 Al(CH3)2Cl(g) + 0.61 H2(g) → 0.044 Ni2Al3(s) + 0.0094 Ni3Al4(s) + 0.88 NiAl3(s) + 1.9 Al(acac)(CH3)2(g) + 11000 Al(CH3)3(g) + 0.73 AlH(CH3)2(g) + 11000 Al(CH3)Cl2(g) + 5.4 AlCl(g) + 0.066 CH3CCH(g) + 0.068 C2H2(g) + 21 CH3(g) + 0.63 CH4(g)", "route": "One closed route along that cycle's net flows, for one unit of NiAl3. Others run beside it, so its net reaction needn't be the balance. On balance this route takes up no H2.", "net": {"reaction": "Ni(acac)2(g) + 10 Al(CH3)2Cl(g) → NiAl3(s) + 2 Al(acac)(CH3)2(g) + 5 Al(CH3)Cl2(g) + 11 CH3(g)", "electronic energy, and free energy at 200, 300 and 400 °C with each gas at 1 bar, in eV": {"rev-vdW-DF2": [14.48, 9.53, 8.69, 7.85], "r²SCAN+rVV10": [12.53, 7.57, 6.74, 5.9], "optB88-vdW": [14.45, 9.5, 8.67, 7.83], "RPBE": [13.62, 8.67, 7.83, 7.0]}, "agreement": "The functionals agree on the sign at 300 °C, where they differ by up to 1.95 eV, or 24% of its mean size.", "by_other_methods": {"about": "Enthalpy at 298 K, partly from measurement. The gases and the solid's free atoms are in each method, in Gaussians, with rev-vdW-DF2's vibrations. The atoms condense by their elements' measured enthalpies of sublimation (CRC Handbook, 2000), and a compound forms from its elements in rev-vdW-DF2. It has no spin–orbit coupling, whose lowering of a heavy atom would put deposition further downhill. No rate or simulation uses it. Against the tabulated enthalpies of 12 reductions of gaseous halides and oxides by H₂, the mean absolute error was 0.46 eV (20% of the mean size) in ωB97M-V, 0.55 (23%) in ωB97M(2) and 0.35 (15%) in CCSD(T). So ωB97M-V missed our pass mark (0.5 eV and 15%). On the 26 reactions by which the slabs' methods were checked, the mean absolute error was 0.72 eV (21% of the mean size) in ωB97M-V, 0.85 (25%) in ωB97M(2) and 0.32 (9.4%) in CCSD(T). On the 3 that burn ligands, the mean absolute error was 1.68 eV (2.7% of the mean size) in ωB97M-V, 1.68 (2.7%) in ωB97M(2) and 0.32 (2.1%) in CCSD(T) (on the 1 that gave a value). No scored case had Rh or Ir. The double hybrid ωB97M(2) can break down on Ni and Co complexes: it gives 4.0 eV for Ni(CO)4 → Ni + 4 CO, over twice CCSD(T)'s 1.9. No scored case had Co.", "enthalpy_at_25_°C_eV": {"CCSD(T)": 13.31, "ωB97M-V": 13.77, "ωB97M(2)": 14.44}}}, "doses": [{"dose": "Ni(acac)2", "sum": "Ni(acac)2(g) + 2 Al(CH3)* + 3/2 Al* → 1/2 Ni2Al3(s) + 2 Al(acac)(CH3)*", "steps": [{"step": "Ni(acac)2(g) → Ni(acac)2*", "rev-vdW-DF2": [-6.69, 0.0, 3.7, 3.7, 3.6], "r²SCAN+rVV10": [-7.03, 0.0, 3.7, 3.7, 3.6], "optB88-vdW": [-6.88, 0.0, 3.7, 3.7, 3.6], "RPBE": [-3.77, 0.0, 3.7, 3.7, 3.6]}, {"step": "Ni(acac)2* → Ni(acac)* + acac*", "rev-vdW-DF2": [-0.8, 0.35, 9.2, 9.9, 10.3], "r²SCAN+rVV10": [-0.6, 0.47, 8.0, 8.8, 9.4], "optB88-vdW": [-0.92, 0.34, 9.4, 10.0, 10.4], "RPBE": [-0.91, 0.35, 9.2, 9.8, 10.3], "bonds_at_the_saddle": "Ni–O 2.77 Å", "log10_prefactor": 12.9}, {"step": "Ni(acac)* → Ni* + acac*", "rev-vdW-DF2": [-0.41, 0.23, 10.3, 10.7, 11.0], "r²SCAN+rVV10": [-0.22, 0.27, 9.9, 10.4, 10.7], "optB88-vdW": [-0.51, 0.23, 10.2, 10.7, 11.0], "RPBE": [-0.31, 0.22, 10.4, 10.8, 11.1], "bonds_at_the_saddle": "Ni–O 2.24 Å", "log10_prefactor": 12.7}, {"step": "Al(CH3)* + acac* → Al(acac)(CH3)*", "times": "2", "rev-vdW-DF2": [-0.06, 0.91, 3.3, 5.1, 6.4], "r²SCAN+rVV10": [-0.24, 0.91, 3.3, 5.1, 6.4], "optB88-vdW": [-0.1, 0.95, 3.0, 4.8, 6.1], "RPBE": [0.17, 0.88, 3.7, 5.4, 6.6], "bonds_at_the_saddle": "Al–O 3.38 Å", "log10_prefactor": 13.1}, {"step": "Ni* → Ni(s)", "reaction_energy_eV": {"rev-vdW-DF2": 0.21, "r²SCAN+rVV10": -0.05, "optB88-vdW": 0.28, "RPBE": 0.38}}, {"step": "1/3 Ni(s) + Al* → 1/3 NiAl3(s)", "times": "3", "reaction_energy_eV": {"rev-vdW-DF2": -0.03, "r²SCAN+rVV10": -0.04, "optB88-vdW": 0.03, "RPBE": -0.04}}, {"step": "2/3 NiAl3(s) → 1/3 Ni2Al3(s) + Al*", "times": "3/2", "reaction_energy_eV": {"rev-vdW-DF2": -0.45, "r²SCAN+rVV10": -0.46, "optB88-vdW": -0.53, "RPBE": -0.43}}]}, {"dose": "Al(CH3)2Cl", "sum": "2 Al(acac)(CH3)* + 10 Al(CH3)2Cl(g) → 2 Al(acac)(CH3)2(g) + 5 Al(CH3)Cl2(g) + 2 Al(CH3)* + 3 Al* + 11 CH3(g)", "steps": [{"step": "Al(CH3)2Cl(g) → Al(CH3)2Cl*", "times": "10", "rev-vdW-DF2": [-1.97, 0.0, 4.7, 4.9, 4.8], "r²SCAN+rVV10": [-2.16, 0.0, 4.0, 4.8, 4.8], "optB88-vdW": [-2.01, 0.0, 4.5, 4.9, 4.8], "RPBE": [-1.07, 0.0, 4.9, 4.9, 4.8]}, {"step": "Al(CH3)2Cl* → Al(CH3)2* + Cl*", "times": "5", "rev-vdW-DF2": [-0.19, 0.16, 11.1, 11.4, 11.6], "r²SCAN+rVV10": [-0.22, 0.19, 10.8, 11.1, 11.4], "optB88-vdW": [-0.14, 0.17, 11.1, 11.4, 11.6], "RPBE": [-0.27, 0.14, 11.4, 11.6, 11.8], "bonds_at_the_saddle": "Al–Cl 3.12 Å", "log10_prefactor": 12.8}, {"step": "Al(CH3)2Cl* → Al(CH3)Cl* + CH3*", "times": "5", "rev-vdW-DF2": [-0.46, 0.0, 12.4, 12.3, 12.3], "r²SCAN+rVV10": [-0.4, 0.02, 12.2, 12.2, 12.2], "optB88-vdW": [-0.49, 0.0, 12.4, 12.4, 12.4], "RPBE": [-0.6, 0.0, 12.4, 12.3, 12.4], "bonds_at_the_saddle": "Al–C 2.42 Å", "log10_prefactor": 12.3}, {"step": "Al(CH3)2* → Al(CH3)* + CH3*", "times": "5", "rev-vdW-DF2": [-0.82, 0.06, 11.9, 12.0, 12.1], "r²SCAN+rVV10": [-0.79, 0.16, 10.8, 11.1, 11.3], "optB88-vdW": [-0.89, 0.01, 12.4, 12.4, 12.4], "RPBE": [-0.97, 0.07, 11.7, 11.9, 12.0], "bonds_at_the_saddle": "Al–C 2.98 Å", "log10_prefactor": 12.5}, {"step": "Al(CH3)Cl* + Cl* → Al(CH3)Cl2*", "times": "5", "rev-vdW-DF2": [-0.03, 0.22, 10.4, 10.9, 11.1], "r²SCAN+rVV10": [-0.05, 0.26, 10.0, 10.5, 10.8], "optB88-vdW": [-0.05, 0.18, 10.8, 11.1, 11.4], "RPBE": [0.02, 0.24, 10.2, 10.6, 10.9], "bonds_at_the_saddle": "Al–Cl 3.27 Å", "log10_prefactor": 12.8}, {"step": "Al(CH3)Cl2* → Al(CH3)Cl2(g)", "times": "5", "rev-vdW-DF2": [2.57, 2.57, -9.4, -4.8, -1.6], "r²SCAN+rVV10": [2.75, 2.75, -11.3, -6.4, -3.0], "optB88-vdW": [-10.1, -5.4, -2.1], "RPBE": [1.71, 1.71, -0.3, 2.7, 4.8], "log10_prefactor": 17.8}, {"step": "Al(CH3)* → Al* + CH3*", "times": "3", "note": "Its top isn't a converged saddle, but is held where a learned potential's was.", "rev-vdW-DF2": [-0.22, 0.78, 3.4, 4.8, 5.8], "r²SCAN+rVV10": [-0.27, 0.82, 3.0, 4.5, 5.5], "optB88-vdW": [-0.23, 0.81, 3.1, 4.6, 5.6], "RPBE": [0.01, 1.11, 0.0, 2.0, 3.4], "log10_prefactor": 11.7}, {"step": "Al(acac)(CH3)* + CH3* → Al(acac)(CH3)2*", "times": "2", "rev-vdW-DF2": [0.62, 0.95, 0.8, 2.6, 3.9], "r²SCAN+rVV10": [0.6, 0.88, 1.5, 3.2, 4.4], "optB88-vdW": [0.7, 1.07, -0.5, 1.6, 3.0], "RPBE": [0.71, 1.05, -0.3, 1.7, 3.2], "bonds_at_the_saddle": "Al–C 2.11 Å", "log10_prefactor": 11.0}, {"step": "Al(acac)(CH3)2* → Al(acac)(CH3)2(g)", "times": "2", "rev-vdW-DF2": [3.18, 3.18, -13.1, -7.2, -3.1], "r²SCAN+rVV10": [3.52, 3.52, -16.7, -10.2, -5.7], "optB88-vdW": [3.32, 3.32, -14.6, -8.4, -4.1], "RPBE": [1.17, 1.17, 8.3, 10.5, 11.9], "log10_prefactor": 20.8}, {"step": "CH3* → CH3(g)", "times": "11", "rev-vdW-DF2": [2.71, 2.71, -12.1, -7.3, -4.0], "r²SCAN+rVV10": [2.61, 2.61, -11.1, -6.5, -3.3], "optB88-vdW": [2.72, 2.72, -12.2, -7.4, -4.1], "RPBE": [2.31, 2.31, -7.9, -3.9, -1.0], "log10_prefactor": 16.5}]}, {"dose": "H2", "sum": "1/2 Ni2Al3(s) + 3/2 Al* → NiAl3(s)", "steps": [{"step": "1/3 Ni2Al3(s) + Al* → 2/3 NiAl3(s)", "times": "3/2", "reaction_energy_eV": {"rev-vdW-DF2": 0.45, "r²SCAN+rVV10": 0.46, "optB88-vdW": 0.53, "RPBE": 0.43}}]}]}, "competing_reactions": {"fastest_steps_of_each_reactant_and_ligand": {"Ni(acac)2*": [{"step": "Ni(acac)2* → Ni(acac)* + acac*", "values": "as above"}, {"step": "Ni(acac)2* → Ni(CH3C(O)CHC(CH2)O)(acac)* + H*", "rev-vdW-DF2": [-0.5, 0.84, 5.4, 6.7, 7.6], "r²SCAN+rVV10": [-0.54, 0.96, 4.1, 5.6, 6.7], "optB88-vdW": [-0.58, 0.81, 5.7, 6.9, 7.7], "RPBE": [-0.48, 0.92, 4.6, 6.0, 7.0], "bonds_at_the_saddle": "C–H 1.67 Å", "log10_prefactor": 14.0}, {"step": "Ni(acac)2* + H* → Ni(acac)* + Hacac*", "note": "Its top isn't a converged saddle, but is held where a learned potential's was.", "rev-vdW-DF2": [0.01, -14.9, -9.9, -6.5], "r²SCAN+rVV10": [0.09, 2.7, -15.6, -10.5, -7.0], "optB88-vdW": [0.08, 2.75, -16.1, -11.0, -7.3], "RPBE": [-0.29, 2.56, -14.1, -9.2, -5.9], "log10_prefactor": 13.2}, {"step": "Ni(acac)2* → Ni(acac)2(g)", "rev-vdW-DF2": [6.69, 6.69, -50.5, -37.9, -29.1], "r²SCAN+rVV10": [7.03, 7.03, -54.1, -40.9, -31.6], "optB88-vdW": [6.88, 6.88, -52.5, -39.6, -30.5], "RPBE": [3.77, 3.77, -19.4, -12.2, -7.3], "log10_prefactor": 20.9}], "Al(CH3)2Cl*": [{"step": "Al(CH3)2Cl* → Al(CH3)Cl* + CH3*", "values": "as above"}, {"step": "Al(CH3)2Cl* → Al(CH3)2* + Cl*", "values": "as above"}, {"step": "Al(CH3)2Cl* → Al(CH3)2Cl(g)", "rev-vdW-DF2": [1.97, 1.97, -2.6, 0.9, 3.4], "r²SCAN+rVV10": [2.16, 2.16, -4.6, -0.7, 2.0], "optB88-vdW": [2.01, 2.01, -3.0, 0.6, 3.1], "RPBE": [1.07, 1.07, 7.0, 8.8, 10.1], "log10_prefactor": 18.2}], "H2*": [{"step": "H2* → H2(g)", "rev-vdW-DF2": [0.04, 0.04, 11.3, 11.2, 11.1], "r²SCAN+rVV10": [0.03, 0.03, 11.4, 11.3, 11.2], "optB88-vdW": [0.05, 0.05, 11.2, 11.1, 11.0], "RPBE": [0.0, 0.0, 11.7, 11.5, 11.4], "log10_prefactor": 11.5}, {"step": "H2* → 2 H*", "rev-vdW-DF2": [-1.0, 0.2, 8.2, 8.5, 8.6], "r²SCAN+rVV10": [-1.13, 0.22, 7.9, 8.3, 8.5], "optB88-vdW": [-1.07, 0.22, 8.0, 8.3, 8.5], "RPBE": [-0.84, 0.32, 6.9, 7.4, 7.7], "bonds_at_the_saddle": "H–H 0.83 Å", "log10_prefactor": 10.2}], "acac*": [{"step": "acac* → CH3CCHC(CH3)O* + O*", "rev-vdW-DF2": [-0.98, 0.25, 10.6, 11.0, 11.4], "r²SCAN+rVV10": [-1.04, 0.26, 10.5, 11.0, 11.3], "optB88-vdW": [-1.03, 0.19, 11.3, 11.6, 11.8], "RPBE": [-1.25, 0.22, 10.9, 11.3, 11.6], "bonds_at_the_saddle": "C–O 2.06 Å", "log10_prefactor": 13.3}, {"step": "acac* → CH3C(CH)O* + CH3CO*", "rev-vdW-DF2": [-0.49, 0.42, 9.3, 10.2, 10.8], "r²SCAN+rVV10": [-0.61, 0.32, 10.4, 11.1, 11.5], "optB88-vdW": [-0.53, 0.43, 9.3, 10.1, 10.7], "RPBE": [-0.87, 0.11, 12.7, 12.9, 13.1], "bonds_at_the_saddle": "C–C 2.23 Å", "log10_prefactor": 13.9}, {"step": "acac* → CH3C(O)CHC(CH2)O* + H*", "rev-vdW-DF2": [-0.83, 0.74, 6.4, 7.5, 8.4], "r²SCAN+rVV10": [-0.97, 0.8, 5.8, 7.1, 8.0], "optB88-vdW": [-0.81, 0.78, 6.0, 7.2, 8.1], "RPBE": [-0.76, 0.73, 6.5, 7.6, 8.4], "bonds_at_the_saddle": "C–H 1.58 Å", "log10_prefactor": 14.1}], "CH3*": [{"step": "CH3* → CH2* + H*", "rev-vdW-DF2": [-0.2, 1.3, -0.3, 1.8, 3.4], "r²SCAN+rVV10": [-0.18, 1.35, -0.9, 1.4, 2.9], "optB88-vdW": [-0.26, 1.34, -0.7, 1.5, 3.0], "RPBE": [-0.08, 1.41, -1.5, 0.8, 2.5], "bonds_at_the_saddle": "C–H 1.59 Å", "log10_prefactor": 13.2}, {"step": "CH3* → CH3(g)", "values": "as above"}]}, "the_precursor_alone": {"about": "One dose and purge of the precursor on the clean face at 400 °C, in rev-vdW-DF2's simulation.", "gases_given_off_less_taken_up_per_nm2": {"H2(g)": 4.8, "Ni(acac)2(g)": -2.6, "CH3CCH(g)": 1.7, "CH3CHO(g)": 1.0, "C2H2(g)": 0.71, "CH2CCHCCH(g)": 0.49}, "left_on_each_nm2": {"O*": 6.8, "Ni*": 3.9, "CHCCHCC*": 1.7, "Al(acac)*": 1.3}, "doubt": "For its gases to leave at 400 °C, the model's crowding has to weaken their binding: CH2CCHCCH's by at least 1.7 eV. On a real face they may stay, or react in another way.", "one_of_its_routes": "2 NiAl(s) + Ni(acac)2(g) → 2 Al(acac)* + 3 Ni*", "steps": [{"step": "Ni(acac)2(g) → Ni(acac)2*", "values": "as above"}, {"step": "Ni(acac)2* → Ni(acac)* + acac*", "values": "as above"}, {"step": "Ni(acac)* → Ni* + acac*", "values": "as above"}, {"step": "Al* + acac* → Al(acac)*", "times": "2", "note": "Its top is the highest of several saddles.", "rev-vdW-DF2": [0.66, 1.05, 2.2, 4.2, 5.7], "r²SCAN+rVV10": [0.66, 1.21, 0.5, 2.8, 4.5], "optB88-vdW": [0.73, 1.06, 2.1, 4.2, 5.6], "RPBE": [0.7, 1.08, 1.9, 4.0, 5.5], "bonds_at_the_saddle": "Al–O 1.88 Å", "log10_prefactor": 13.5}, {"step": "1/4 Ni3Al4(s) → 3/4 Ni(s) + Al*", "times": "8/3", "reaction_energy_eV": {"rev-vdW-DF2": 0.59, "r²SCAN+rVV10": 0.63, "optB88-vdW": 0.53, "RPBE": 0.58}}, {"step": "Ni(s) → Ni*", "times": "2", "reaction_energy_eV": {"rev-vdW-DF2": -0.21, "r²SCAN+rVV10": 0.05, "optB88-vdW": -0.28, "RPBE": -0.38}}, {"step": "3 NiAl(s) + Al* → Ni3Al4(s)", "times": "2/3", "reaction_energy_eV": {"rev-vdW-DF2": 0.03, "r²SCAN+rVV10": 0.0, "optB88-vdW": 0.02, "RPBE": 0.04}}]}, "by_thermodynamics": {"about": "Each reactant's most favourable overall reaction by itself or with the film, whatever its rate, among the calculated solids and this network's gases, by rev-vdW-DF2's free energy at 300 °C.", "Ni(acac)2": {"reaction": "49/6 NiAl(s) + Ni(acac)2(g) → 11/6 Ni5Al3(s) + 4/3 Al2O3(s) + 13/2 C(s) + 7/2 CH4(g)", "electronic energy, and free energy at 200, 300 and 400 °C with each gas at 1 bar, in eV": {"rev-vdW-DF2": [-14.04, -14.95, -15.09, -15.22], "r²SCAN+rVV10": [-14.56, -15.47, -15.61, -15.74], "optB88-vdW": [-14.87, -15.79, -15.92, -16.05], "RPBE": [-11.12, -12.04, -12.17, -12.3]}, "agreement": "The functionals agree on the sign at 300 °C, where they differ by up to 3.75 eV, or 26% of its mean size."}, "Al(CH3)2Cl": {"reaction": "4/3 NiAl(s) + Al(CH3)2Cl(g) → 2/3 Ni2Al3(s) + 1/3 AlCl3(s) + 1/2 C(s) + 3/2 CH4(g)", "electronic energy, and free energy at 200, 300 and 400 °C with each gas at 1 bar, in eV": {"rev-vdW-DF2": [-1.4, -1.21, -1.17, -1.13], "r²SCAN+rVV10": [-1.47, -1.28, -1.24, -1.2], "optB88-vdW": [-1.41, -1.22, -1.18, -1.15], "RPBE": [-0.9, -0.7, -0.67, -0.63]}, "agreement": "The functionals agree on the sign at 300 °C, where they differ by up to 0.57 eV, or 54% of its mean size."}, "H2": "none"}, "decomposition_in_the_gas": {"method": "Single points in Gaussian bases in our DFT code, on PBE0-D3(BJ) structures, for the single steps that a search with the learned potential OrbMol-v2 found likeliest. Saddles have transition-state theory's rates, and bonds that break without one a ceiling, from rejoining at every collision. The rates are for 10 Pa of the vapour in 100 Pa of N2, and are forward ones alone, so less is lost where the products rejoin. Surfaces, chains and routes of several steps aren't counted, and can be far faster. Against 5 measured rates of silanes' and aluminium alkyls' eliminations at high pressure, the rates were off by a mean factor of 18.1 in ωB97M-V, 19.8 in PBE0-D3(BJ) and 86.0 in r²SCAN-D4. As free-energy barriers, in ωB97M-V, 8 differences between them of over 0.2 eV (0.68 on average) were 29% off, and 100% had the right sign. So ωB97M-V missed our pass mark (tenfold, with differences under 50% off and 85% right in sign). No transition metal's rate was checked, nor the slowing at low pressure. These rates aren't in the simulation.", "Ni(acac)2": {"fastest_at_400_°C": "Ni(acac)2 → Ni(acac)(CH3) + CH3C(O)CHCO", "doubts": ["Some of these results are doubtful; see the notes after them."], "log10 of a ceiling on the calculated channels' forward rate per second at 200, 300 and 400 °C": {"ωB97M-V": [-10.2, -6.0, -3.0], "PBE0-D3(BJ)": [-9.4, -5.3, -2.4], "r²SCAN-D4": [-10.0, -4.3, -0.3], "ωB97M(2)": [-12.4, -6.2, -1.9], "CCSD(T)": [-10.5, -4.7, -0.6]}, "notes_on_the_results": {"doubts": ["The fastest channel, Ni(acac)2 → Ni(acac)(CH3) + CH3C(O)CHCO, needs a change of spin, so its real rate may be lower by many powers of ten.", "ωB97M-V's barrier of Ni(acac)2 → Ni(acac)(CH3) + CH3C(O)CHCO is 31 kJ/mol above CCSD(T)'s 192 (both electronic), so the main value is unsure."]}}, "Al(CH3)2Cl": {"fastest_at_400_°C": "Al(CH3)2Cl → Al(CH3)Cl + CH3", "doubts": ["Some of these results are doubtful; see the notes after them."], "log10 of a ceiling on the calculated channels' forward rate per second at 200, 300 and 400 °C": {"ωB97M-V": [-21.8, -14.8, -9.9], "PBE0-D3(BJ)": [-19.4, -12.7, -8.2], "r²SCAN-D4": [-18.0, -11.5, -7.2], "ωB97M(2)": [-21.3, -14.4, -9.6], "CCSD(T)": [-20.6, -13.8, -9.1]}, "notes_on_the_results": {"doubts": ["The splitting of Al2(CH3)4Cl2 isn't counted as decomposition. In ωB97M-V, 0.942% of the formula units in 10 Pa are single Al(CH3)2Cl at 100 °C, and 100% at 400 °C. The total lacks their reactions with each other, and the oligomers' own channels."]}}, "H2": {"fastest_at_400_°C": "H2 → 2 H", "log10 of a ceiling on the calculated channels' forward rate per second at 200, 300 and 400 °C": {"ωB97M-V": [-39.8, -31.6, -25.8], "PBE0-D3(BJ)": [-38.0, -30.1, -24.5], "r²SCAN-D4": [-39.4, -31.3, -25.6], "ωB97M(2)": [-39.8, -31.6, -25.8], "CCSD(T)": [-40.2, -31.9, -26.1]}}}}, "simulated_growth": {"about": "Simulated every 25 °C. Growth is the metal's atoms a nm² in the last cycle, and counts from 0.15. It's unlimited, as in chemical vapour deposition, if it's over 30 or if a dose of the precursor by itself still deposits over a quarter as much after 200 to 1,900 s of it, on the shared steps, which lack any traps or routes that this cycle's add. That deposit may then still be changing, by tenfold or more. What one reactant deposits otherwise is named at about that share, and etching is a net loss of the metal. Such rates assume an endless supply of gas. Self-limited growth needn't be saturated, since the cycle may clear the residues that stop a reactant by itself. A window is where growth is self-limited, the metal's share of the deposit is within 9 at.% of the film's, the precursor doesn't go on depositing with its residues, and no foreign solid is named. One is named only if it's favoured at the end of every dose (in unlimited growth, of the precursor's), among the elements and the incomplete set of compounds, nearly all binary, that were calculated. The face also has to hold over one atom a nm² of each of its foreign elements, even if only in whole ligands, so a solid may be favoured within a window too. Of several, the one that gains most for each of its atoms is named, though another may be more stable. Where the cycles swing, and no solid passes that test in all of them, one that passes it in over half of them is named. All four functionals put every checked deposition from a halide, a carbonyl or RuO4 too far uphill, by about half of its enthalpy's mean size, so a lack of growth, or etching, may be false even where they agree.", "doubt": "As the precursor lands, a ligand already lets go of much of its hold on the metal, so its binding includes that, and its first barriers aren't those of the whole molecule. Whether a search finds such a form is partly chance, and can make similar precursors' binding differ by over 2 eV. The precursor's carbon has no sink in the model's main runs, so any that stays shuts the face, and limits the growth by assumption. A lack of deposition by the precursor alone, or a window's upper end, is therefore no sign that it's stable. In the other limit, if its carbon can also become graphite with no barrier, which may be too easy, the precursor alone still stops up to 650 °C in rev-vdW-DF2. Other residues, or fragments that don't reach bare C, can still shut the face, so that is no sign of stability either. At 375 °C in rev-vdW-DF2 the cycles don't settle, but swing, and their mean is given. Such swings need the model's uniform layer, and may not be real. Near or below the simulated amounts of O*, DFT's layers rebuild the face or react, so their saturation is unsure, and a real face may go on reacting.", "rev-vdW-DF2": {"outcomes": {"50 °C": "no growth of NiAl, with solid Al2O3 favoured", "75 to 275 °C": "no growth of NiAl, with solid C favoured", "300 to 325 °C": "no growth of NiAl, with solid Al2O3 favoured; the co-reactant by itself, from the clean face, goes on depositing its own metal", "350 to 425 °C": "growth, off the film's composition, with solid C favoured; the co-reactant by itself, from the clean face, goes on depositing its own metal", "450 to 525 °C": "the cycles deposit an excess of the co-reactant's metal, off the film's composition, with solid C favoured; the co-reactant by itself, from the clean face, goes on depositing its own metal", "550 to 600 °C": "the cycles deposit an excess of the co-reactant's metal, off the film's composition, with solid C favoured", "625 to 650 °C": "the cycles deposit an excess of the co-reactant's metal, off the film's composition, with solid C favoured; the co-reactant by itself, from the clean face, goes on depositing its own metal"}, "°C": [100, 150, 200, 250, 300, 350, 400], "Ni in a cycle": [0, 0, 0, 0, 0.0082, 0.27, 0.95], "Al in a cycle": [0, 0, 0, 0.025, 0.023, 0.77, 3.0], "Ni from the precursor alone, with no sink for its carbon": [-0.024, 0, 0, 0, 0, 0, 0], "Ni from the precursor alone, if its residues can form solids, and its carbon graphite, with no barrier": [-0.024, 0, 0, 0, 0, 0, 0], "atoms from Al(CH3)2Cl alone, in one dose after a long exposure of the clean face": [0, 0, 0, 0, 0.4, 3.4, 33], "still_changing_in_the_last_cycle": "50 to 75 and 325 to 350 °C", "where_the_layer_swings_from_cycle_to_cycle_so_that_the_last_ones'_mean_is_given": "375 °C", "C left in broken ligands by its first dose": [11, 10, 10, 9.8, 9.5, 9.0, 8.5], "at_325_°C_where_the_cycles_give_no_growth": {"left_on_each_nm2": {"O*": 8.2, "Al*": 6.0, "Al(CH3)*": 4.1, "CHCCHCC*": 1.2}, "most_limiting_step": "None was confirmed. Making CH3* → CH3(g) ten times faster both ways raises the growth a few cycles later from 0.13 to 0.33, the most of 26 tried that pile up no residue, but that gain fades. Over the last 20 of 200 more cycles the mean growth is 0.0063 with that haste, and 0.0064 without. No other step was followed so long."}}, "r²SCAN+rVV10": {"outcomes": {"50 to 100 °C": "no growth of NiAl, with solid Al2O3 favoured", "125 to 225 °C": "no growth of NiAl, with solid C favoured", "250 °C": "no growth of NiAl, with solid Al2O3 favoured", "275 °C": "no growth of NiAl, with solid Al2O3 favoured; the co-reactant by itself, from the clean face, goes on depositing its own metal", "300 to 425 °C": "the cycles deposit an excess of the co-reactant's metal, with solid Al2O3 favoured; the co-reactant by itself, from the clean face, goes on depositing its own metal", "450 to 525 °C": "the cycles deposit an excess of the co-reactant's metal, off the film's composition, with solid Al2O3 favoured; the co-reactant by itself, from the clean face, goes on depositing its own metal", "550 to 600 °C": "the cycles deposit an excess of the co-reactant's metal, off the film's composition, with solid Al4C3 favoured", "625 °C": "the cycles deposit an excess of the co-reactant's metal, off the film's composition, with solid C favoured", "650 °C": "the cycles deposit an excess of the co-reactant's metal, off the film's composition, with solid C favoured; the co-reactant by itself, from the clean face, goes on depositing its own metal"}, "°C": [100, 150, 200, 250, 300, 350, 400], "Ni in a cycle": [0, 0, 0, 0, 0.0063, 0.025, 0], "Al in a cycle": [0, 0, 0.019, 0.04, 2.2, 34, 340], "Ni from the precursor alone, with no sink for its carbon": [0, 0, 0, 0, 0, 0, 0], "Ni from the precursor alone, if its residues can form solids, and its carbon graphite, with no barrier": [0, 0, 0, 0, 0, 0, 0], "atoms from Al(CH3)2Cl alone, in one dose after a long exposure of the clean face": [0, 0, 0, 0.078, 11, 90, 450], "still_changing_in_the_last_cycle": "250 and 325 to 400 °C", "C left in broken ligands by its first dose": [12, 12, 10, 9.0, 8.8, 8.6, 8.3], "at_275_°C_where_the_cycles_give_no_growth": {"left_on_each_nm2": {"Al*": 9.1, "O*": 7.5, "Al(CH3)*": 5.6, "CHCCHCC*": 1.5}, "most_limiting_step": "The face is still slowly filling with O, of which the doses remove less than they bring."}}, "optB88-vdW": {"outcomes": {"50 to 75 °C": "no growth of NiAl, with solid Al2O3 favoured", "100 to 275 °C": "no growth of NiAl, with solid C favoured", "300 to 325 °C": "no growth of NiAl, with solid C favoured; the co-reactant by itself, from the clean face, goes on depositing its own metal", "350 °C": "no growth of NiAl, with solid Al2O3 favoured; the co-reactant by itself, from the clean face, goes on depositing its own metal", "375 °C": "no growth of NiAl, with solid C favoured; the co-reactant by itself, from the clean face, goes on depositing its own metal", "400 to 425 °C": "growth, off the film's composition, with solid C favoured; the co-reactant by itself, from the clean face, goes on depositing its own metal", "450 °C": "the cycles deposit an excess of the co-reactant's metal, with solid C favoured; the co-reactant by itself, from the clean face, goes on depositing its own metal", "475 to 525 °C": "growth, off the film's composition, with solid C favoured; the co-reactant by itself, from the clean face, goes on depositing its own metal", "550 to 625 °C": "the cycles deposit an excess of the co-reactant's metal, off the film's composition, with solid C favoured; the co-reactant by itself, from the clean face, goes on depositing its own metal", "650 °C": "the cycles deposit an excess of the co-reactant's metal, off the film's composition, with solid Al4C3 favoured; the co-reactant by itself, from the clean face, goes on depositing its own metal"}, "°C": [100, 150, 200, 250, 300, 350, 400], "Ni in a cycle": [0, 0, 0, 0, 0, 0.015, 0.19], "Al in a cycle": [0, 0, 0, 0, 0.0062, 0.024, 0.32], "Ni from the precursor alone, with no sink for its carbon": [0, 0, 0, 0, 0, 0, 0], "Ni from the precursor alone, if its residues can form solids, and its carbon graphite, with no barrier": [0, 0, 0, 0, 0, 0, 0], "atoms from Al(CH3)2Cl alone, in one dose after a long exposure of the clean face": [0, 0, 0, 0, 0.48, 3.8, 20], "still_changing_in_the_last_cycle": "250 and 350 to 400 °C", "earlier_cycles_that_did_grow_where_the_last_doesn't,_if_ten_or_more": {"350 °C": 44, "375 °C": 17}, "C left in broken ligands by its first dose": [11, 11, 6.9, 6.0, 5.9, 5.4, 5.6], "at_375_°C_where_the_cycles_give_no_growth": {"left_on_each_nm2": {"O*": 9.4, "Al*": 6.1, "Al(CH3)*": 2.5, "C*": 1.5}, "most_limiting_step": "CH3* → CH2* + H*, in the dose and purge of Al(CH3)2Cl. Its barrier on the bare face is 1.34 eV. Made ten times faster both ways, it raises the growth a few cycles later from 0.034 to 0.35, the most of 36 tried that pile up no residue. Over the last 20 of 200 more cycles the mean growth is 0.33 with that haste, and 0.0036 without."}}, "RPBE": {"outcomes": {"50 to 175 °C": "no growth of NiAl, with solid Al2O3 favoured", "200 to 250 °C": "no growth of NiAl, with solid C favoured", "275 to 300 °C": "no growth of NiAl, with solid C favoured; the co-reactant by itself, from the clean face, goes on depositing its own metal", "325 to 400 °C": "the cycles deposit an excess of the co-reactant's metal, with solid C favoured; the co-reactant by itself, from the clean face, goes on depositing its own metal", "425 to 475 °C": "the cycles deposit an excess of the co-reactant's metal, with solid Al2O3 favoured; the co-reactant by itself, from the clean face, goes on depositing its own metal", "500 °C": "the cycles deposit an excess of the co-reactant's metal, off the film's composition, with solid Al2O3 favoured; the co-reactant by itself, from the clean face, goes on depositing its own metal", "525 to 625 °C": "the cycles deposit an excess of the co-reactant's metal, off the film's composition, with solid C favoured; the co-reactant by itself, from the clean face, goes on depositing its own metal", "650 °C": "growth, off the film's composition, with solid C favoured; the co-reactant by itself, from the clean face, goes on depositing its own metal"}, "°C": [100, 150, 200, 250, 300, 350, 400], "Ni in a cycle": [0, 0, 0, 0, 0, 0, 0], "Al in a cycle": [0, 0, 0.0064, 0, 0.47, 14, 100], "Ni from the precursor alone, with no sink for its carbon": [0, 0, 0, 0, 0, 0, 0], "Ni from the precursor alone, if its residues can form solids, and its carbon graphite, with no barrier": [0, 0, 0, 0, 0, 0, 0], "atoms from Al(CH3)2Cl alone, in one dose after a long exposure of the clean face": [0.012, 0, 0.025, 0.064, 3.6, 29, 120], "still_changing_in_the_last_cycle": "175 and 275 °C", "C left in broken ligands by its first dose": [11, 6.4, 4.5, 3.1, 3.3, 2.4, 0.92], "at_300_°C_where_the_cycles_give_no_growth": {"left_on_each_nm2": {"O*": 12, "Al*": 9.7, "AlH*": 2.3, "Al(CH3)*": 1.2}, "most_limiting_step": "Ni(acac)2* → Ni(CH3C(O)CHC(CH2)O)(acac)* + H*, in the dose and purge of Ni(acac)2. Its barrier on the bare face is 0.92 eV. Made ten times faster both ways, it raises the growth a few cycles later from 2.1e-07 to 5.2e-07, the most of 55 tried that pile up no residue. Over the last 20 of 200 more cycles the mean growth is 6.9e-07 with that haste, and 2.5e-07 without."}}, "rev-vdW-DF2, if every adsorbate crowds every other": {"50 to 450 °C": "no growth of NiAl, with solid C favoured", "475 to 625 °C": "no growth of NiAl, with solid Al2O3 favoured", "650 °C": "self-limited growth, off the film's composition, with solid C favoured"}, "rev-vdW-DF2, if a metal atom can join or leave the film with one halogen, as at a kink": {"50 °C": "no growth of NiAl, with solid Al2O3 favoured", "75 to 275 °C": "no growth of NiAl, with solid C favoured", "300 to 325 °C": "no growth of NiAl, with solid Al2O3 favoured; the co-reactant by itself, from the clean face, goes on depositing its own metal", "350 to 425 °C": "growth, off the film's composition, with solid C favoured; the co-reactant by itself, from the clean face, goes on depositing its own metal", "450 to 525 °C": "the cycles deposit an excess of the co-reactant's metal, off the film's composition, with solid C favoured; the co-reactant by itself, from the clean face, goes on depositing its own metal", "550 to 600 °C": "the cycles deposit an excess of the co-reactant's metal, off the film's composition, with solid C favoured", "625 to 650 °C": "the cycles deposit an excess of the co-reactant's metal, off the film's composition, with solid C favoured; the co-reactant by itself, from the clean face, goes on depositing its own metal"}}, "one_simulated_cycle": {"about": "Cycle 100 of rev-vdW-DF2's simulation at 350 °C, on each nm². Only the largest amounts are given.", "doses": [{"dose": "Ni(acac)2", "gases_given_off_less_taken_up": {"H2(g)": 0.36, "Ni(acac)2(g)": -0.27, "CH3CCH(g)": 0.0091}, "left_after_its_purge": {"O*": 8.6, "Al*": 7.4, "Al(CH3)*": 3.2, "C*": 1.6, "Al(acac)(CH3)*": 0.52, "CHCCHCC*": 0.28}, "change_in_solids": {"Ni2Al3(s)": 0.1, "NiAl3(s)": 0.029, "Al(s)": -0.023}}, {"dose": "Al(CH3)2Cl", "gases_given_off_less_taken_up": {"Al(CH3)2Cl(g)": -6000, "Al(CH3)Cl2(g)": 3000, "Al(CH3)3(g)": 3000, "CH3(g)": 5.8, "AlCl(g)": 1.4, "Al(acac)(CH3)2(g)": 0.52, "AlH(CH3)2(g)": 0.18}, "left_after_its_purge": {"O*": 8.6, "Al*": 7.2, "Al(CH3)*": 5.4, "C*": 1.7, "CHCCHCC*": 0.28, "CHCC*": 0.18}, "change_in_solids": {"NiAl3(s)": -0.15, "Ni2Al3(s)": 0.065}}, {"dose": "H2", "gases_given_off_less_taken_up": {"H2(g)": -0.54, "Al(CH3)3(g)": 0.52, "CH4(g)": 0.17, "C2H2(g)": 0.018, "AlH(CH3)2(g)": 0.013, "CH3CCH(g)": 0.0086}, "left_after_its_purge": {"O*": 8.6, "Al*": 7.8, "Al(CH3)*": 3.7, "C*": 1.3, "CH2*": 0.37, "CHCCHCC*": 0.26}, "change_in_solids": {"NiAl3(s)": 0.36, "Ni2Al3(s)": -0.15, "Al(s)": 0.043}}], "atoms_still_piling_up_in_each_cycle": {"O": 0.018, "Al": 0.0056}}, "simulated_window_up_to_400_°C": {"rev-vdW-DF2": "none", "r²SCAN+rVV10": "none", "optB88-vdW": "none", "RPBE": "none", "agreement": "No functional has one.", "rev-vdW-DF2, if every adsorbate crowds every other": "none", "rev-vdW-DF2, if the steps whose tops weren't found have no barrier": "none", "rev-vdW-DF2, if a metal atom can join or leave the film with one halogen, as at a kink": "none"}}